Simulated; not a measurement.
{"formula": "Ti2NbAuN", "space_group": "P4/mmm", "property": "plasma frequency and Fermi velocity", "method": {"name": "r²SCAN", "program": "The DFT code and BoltzTraP2 26.3.1", "known_error": "In our tests on 28 metals, its plasma frequencies missed the measured ones by 13% in the median and were mostly too high, most of all in the magnets Fe and FeSn, at 1.7 and 2.6 times the measured."}, "notes": ["BoltzTraP2 interpolated the bands from 354 irreducible k-points. The sums over the Fermi surface are at 300 K, without spin–orbit coupling. The plasma frequency is Drude's, unscreened. All electrons are taken to have one mean free path λ, which isn't calculated. Correlations that make electrons heavier are left out.", "These are the figures of the magnetic order that is given, and can change much with that order.", "The remaining notes are on the crystal's structure and ground state.", "r²SCAN can give a metal moments that are too large, or that the real one lacks, and can choose the wrong order."], "caution": "The crystal's structure or ground state is in some doubt; see the notes after the results.", "structure": {"cell": {"a": 4.123, "c": 4.248}, "sites": [["Ti", "2e", 0, 0.5, 0.5], ["Nb", "1a", 0, 0, 0], ["Au", "1c", 0.5, 0.5, 0], ["N", "1b", 0, 0, 0.5]], "relaxed_in": "r²SCAN", "starting_structure": "a calculated one from the Alexandria database"}, "values": {"plasma_frequency_eV": 2.38, "rms_fermi_velocity_1e5_m_per_s": 2.62, "resistivity_times_mean_free_path_1e-16_ohm_m2": 24.5, "lowest_plasma_frequency_eV": 2.21, "highest_plasma_frequency_eV": 2.7, "resistivity_times_mean_free_path_along_best_axis_1e-16_ohm_m2": 19.9, "resistivity_times_mean_free_path_along_worst_axis_1e-16_ohm_m2": 27.6, "spin_polarisation_of_current_percent": -16}, "ground_state": {"method": "r²SCAN", "program": "dft", "energy_above_hull_meV_per_atom": 62, "magnetic_order": "ferrimagnetic", "kind_of_order_is_decided_in_this_method": false}, "notes_on_the_results": {"notes": ["The plasma frequency is 2.21 eV in the ab plane and 2.70 along c, with a root mean square of 2.38.", "The resistivity times λ is 27.6 × 10⁻¹⁶ Ω m² in the ab plane and 19.9 along c, with a harmonic mean of 24.5.", "The mean plasma frequency is 1.55 eV for the majority spin and 1.81 eV for the minority spin, which add in squares. In these sums the two spins have 0.21 and 0.25 states per eV and atom, with root-mean-square velocities of 2.50 and 2.72 × 10⁵ m/s. With one relaxation time, the current's spin polarisation is 16%, in favour of the minority spin.", "The remaining notes are on the crystal's structure and ground state.", "The magnetic order is undecided, since the lowest states are too close to rank with confidence."]}, "run_times": {"this_property": ["r²SCAN single point with band energies, 5 runs (10 atoms, 576 k-points, spin-polarised): from 14 s (bands at 147 k-points) to 29 s (bands at 320 k-points) on 16 vCPUs (AMD EPYC), summing to 1.8 min.", "BoltzTraP2, band interpolation and Boltzmann transport, 3 runs (10 atoms): from 5 s (15 bands, 60 irreducible k-points) to 6 s (16 bands, 354 irreducible k-points) on 4 vCPUs (Intel Xeon), summing to 17 s.", "Together these used 30 vCPU-minutes."]}}